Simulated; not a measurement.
{"formula": "La3Re2O9", "space_group": "P-1", "property": "large polarons", "method": {"name": "r²SCAN, by Fröhlich's model and Feynman's solution of it, from the band masses, the Born charges and the vibrations at Γ", "program": "dft", "known_error": "In our tests on six simple semiconductors and halides, the electrons' coupling lay within 20% of the value that follows from measurements in five (listed by Devreese, arXiv:cond-mat/0004497) and was half of it in CuCl (whose measured phonon we took from memory), and holes, edges of d or f bands and compounds of Pb, Bi or Po weren't tested."}, "notes": ["Spin–orbit coupling is left out. Where an edge is made of the levels of Re, other than s levels, it can change that carrier's mass severalfold, and the other values change with the mass.", "Masses are in electron masses, at the polar phonons' energy from each band edge, and α is the Fröhlich coupling. The model leaves out short-range forces, which can trap a carrier whatever its α.", "Here k is in the reciprocal vectors of the cell that is given."], "caution": "Some of these results are doubtful; see the notes after them.", "values": {"electron_frohlich_coupling": 4.49, "electron_polaron_binding_meV": 242, "electron_polaron_mass_m_e": null, "hole_frohlich_coupling": null, "hole_polaron_binding_meV": null, "hole_polaron_mass_m_e": null, "mean_longitudinal_polar_phonon_meV": 51}, "structure": {"cell": {"a": 5.674, "b": 6.87, "c": 11.158, "alpha": 77.57, "beta": 75.65, "gamma": 69.14}, "sites": [["La", "2i", 0.0043, 0.2229, 0.2691], ["La", "2i", 0.2244, 0.1632, 0.8824], ["La", "2i", 0.2819, 0.5944, 0.3811], ["Re", "2i", 0.3574, 0.1211, 0.5701], ["Re", "2i", 0.49, 0.6103, 0.9096], ["O", "2i", 0.068, 0.1145, 0.7099], ["O", "2i", 0.1175, 0.2518, 0.4608], ["O", "2i", 0.1476, 0.8103, 0.9356], ["O", "2i", 0.1806, 0.5098, 0.1884], ["O", "2i", 0.3029, 0.4152, 0.5904], ["O", "2i", 0.3602, 0.4797, 0.8162], ["O", "2i", 0.3723, 0.8221, 0.576], ["O", "2i", 0.3885, 0.1725, 0.0727], ["O", "2i", 0.416, 0.9402, 0.3144]], "relaxed_in": "r²SCAN", "starting_structure": "a measured one from the Crystallography Open Database"}, "ground_state": {"method": "r²SCAN", "program": "dft", "energy_above_hull_meV_per_atom": 0, "magnetic_order": "none"}, "notes_on_the_results": {"notes": ["ε∞ is 6.10 and ε₀ is 25.4, and 1/ε∞ − 1/ε₀, as a mean over directions, is 0.125. The longitudinal polar modes that screen most lie between 23 and 87 meV. One mean stands for them only roughly.", "Electrons, at the zone-boundary point k = (0, 0, 0.5): the conductivity mass is 3.5, and α uses ⟨√m⟩² = 4.4. Summed over the polar modes, α is 4.49, and with a mean phonon of 51 meV the length √(ħ/2mω) is 4.1 Å. The polaron is bound by 242 meV, and its mass is 16. With the band's anisotropy, the coupling adds to the polaron's mass, to first order, as α = 6.24 would in a round band. By direction and band, the masses run from about 1.4 to 23 or more, so one mass stands for them only roughly. The polaron's mass counts as no value, since at so strong a coupling it rises steeply with any error in α, and the carrier may trap itself.", "Holes, at the zone-boundary point k = (0.5, 0.5, 0.5): the conductivity mass is 9.6, and α uses ⟨√m⟩² = 14. Summed over the polar modes, α is 7.76, and with a mean phonon of 50 meV the length √(ħ/2mω) is 2.4 Å. The polaron is bound by 469 meV, and its mass is 870. With the band's anisotropy, the coupling adds to the polaron's mass, to first order, as α = 12.28 would in a round band. By direction and band, the masses run from about 3.3 to 230 or more, so one mass stands for them only roughly. The polaron's binding and mass are unsure, since so strongly coupled a carrier may well trap itself and hop, which a large polaron's model doesn't describe. Many carriers would lie further from the edge than the band was followed, so the conductivity mass and the polaron's mass are rough. None of these numbers for the holes counts as a value, since in some directions their band turns back short of the energy at which its mass is fitted, so that the fitted masses jump from one direction to the next.", "Each band within 0.12 eV of an edge is calculated out to 0.4 Å⁻¹ from it, and interpolated smoothly between the calculated directions. The conductivity mass is from the carriers' mean squared speed in those bands, by Boltzmann's weights. Their kT is set to two fifths of the phonons' energy, so that a parabolic band's current would be carried at that energy.", "For the coupling and the range of masses, a band is taken as a parabola in each direction, which understates α and the polaron's mass where it flattens further out. Where it doesn't reach the phonons' energy, the parabola is fitted where it comes nearest to that, and is rough. In the coupling, a split-off band counts by its Boltzmann factor at 300 K, or is left out if it's over 0.04 eV away and flat in some direction. A polaron's mass is the conductivity mass times the factor that Feynman's whole solution gives for the ellipsoid that best fits its band.", "With so narrow a calculated gap, ε∞ and a light band's mass can be far off, and the polarons' values with them.", "The remaining notes are on the crystal's structure and ground state.", "In r²SCAN, a gap as narrow as this crystal's is often half the real one, or less."]}, "run_times": {"this_property": ["r²SCAN DFPT Γ-point phonons, permittivity and Born charges with their ground state (28 atoms, 112 k-points, further k-points of its own for the field's response): 9.1 min on 16 vCPUs (AMD EPYC).", "r²SCAN single point with band energies, 2 runs (28 atoms, 72 k-points, bands at 189 k-points): 49 to 54 s each on 16 vCPUs (AMD EPYC).", "Together these used 2.9 vCPU-hours."]}}